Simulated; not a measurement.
{"material": "Li2AuGa", "structure_type": "space group F-43m", "space_group": "F-43m (216)", "method": "Plane-wave PAW DFT, on a perfect, fully ordered crystal. r²SCAN, PBEsol and RPBE each relaxed it at 0 K within its space group, and searched its primitive cell for a lower electronic or magnetic state. Each keeps its own lattice. The main method is r²SCAN, whose lattice and moments any further method takes, with no such search. Spin–orbit coupling is left out unless it's named. The linearised Boltzmann equation was solved with harmonic phonons and their couplings from density-functional perturbation theory. It leaves out thermal expansion, anharmonicity, defects, and scattering by other electrons or by spins. A mean resistivity is that of the mean conductivity. A mean free path is the Fermi surface's ρλ over the resistivity, unless it's weighted by the current.", "lab_check": "This method missed its lab check. At room temperature the main method differed from the measured phonon-limited resistivities of 10 compounds by a factor of 1.6 on average (7 too low). Studies of one compound can differ by 70%. It differed from 16 less certain values, most of which include defects' resistance, by a factor of 1.9 on average (15 too low).", "conventional_cell_by_method": {"r²SCAN": {"a_A": 6.1713}, "PBEsol": {"a_A": 6.1395}, "RPBE": {"a_A": 6.3134}}, "primitive_cell_in_r²SCAN": {"vectors_A": [[0.0, 3.0856, 3.0856], [3.0856, 0.0, 3.0856], [3.0856, 3.0856, 0.0]], "fractional_sites": [["Li", 0.0, 0.0, 0.0], ["Li", 0.25, 0.25, 0.25], ["Au", 0.5, 0.5, 0.5], ["Ga", 0.75, 0.75, 0.75]]}, "by_method": {"r²SCAN": {"resistivity_uohm_cm": {"295 K": 8.52, "373 K": 11.0, "673 K": 20.4}, "at_295_K": {"mean_free_path_nm": 10.5, "current_weighted_mean_free_path_nm": 10.9}, "on_the_0_K_Fermi_surface": {"electron_phonon_coupling": 0.473, "transport_coupling": 0.472, "log_mean_phonon_meV": 12.7, "squared_plasma_energy_eV2": 61.6}}, "PBEsol": {"resistivity_uohm_cm": {"295 K": 8.19, "373 K": 10.6, "673 K": 19.6}, "at_295_K": {"mean_free_path_nm": 10.8, "current_weighted_mean_free_path_nm": 11.2}, "on_the_0_K_Fermi_surface": {"electron_phonon_coupling": 0.444, "transport_coupling": 0.441, "log_mean_phonon_meV": 12.7, "squared_plasma_energy_eV2": 59.9}}, "RPBE": {"resistivity_uohm_cm": {"295 K": 10.8, "373 K": 13.8, "673 K": 25.5}, "at_295_K": {"mean_free_path_nm": 8.82, "current_weighted_mean_free_path_nm": 9.09}, "on_the_0_K_Fermi_surface": {"electron_phonon_coupling": 0.516, "transport_coupling": 0.514, "log_mean_phonon_meV": 10.9, "squared_plasma_energy_eV2": 53.6}}, "r²SCAN with spin–orbit coupling": {"resistivity_uohm_cm": {"295 K": 8.99, "373 K": 11.6, "673 K": 21.5}, "at_295_K": {"mean_free_path_nm": 10.2, "current_weighted_mean_free_path_nm": 10.5}, "on_the_0_K_Fermi_surface": {"electron_phonon_coupling": 0.476, "transport_coupling": 0.476, "log_mean_phonon_meV": 12.8, "squared_plasma_energy_eV2": 58.9}}}, "mean_resistivity_at_295_K": {"range_across_methods_as_percent_of_their_mean": 28.0, "over_copper's_in_the_same_functional": {"r²SCAN": 5.14, "PBEsol": 5.05, "RPBE": 5.77, "r²SCAN with spin–orbit coupling": 5.42}}, "convergence_in_r²SCAN_at_295_K": {"meshes": {"electrons": [16, 16, 16], "phonons": [4, 4, 4], "scattering": [16, 16, 16]}, "compared_with": {"electrons": [24, 24, 24], "phonons": [6, 6, 6], "scattering": [24, 24, 24]}, "largest_change_of_the_resistivity_along_an_axis_percent": 0.1}, "run_times": ["r²SCAN relaxation of the crystal, with a search for lower electronic states, in the DFT code (4 atoms): 24 s on 32 vCPUs (AMD EPYC).", "PBEsol relaxation of the crystal, with a search for lower electronic states, in the DFT code (4 atoms): 15 s on 32 vCPUs (AMD EPYC).", "RPBE relaxation of the crystal, with a search for lower electronic states, in the DFT code (4 atoms): 15 s on 32 vCPUs (AMD EPYC).", "r²SCAN phonons and phonon-limited resistivity, in the DFT code, 2 runs (4 atoms): 492 to 718 s each on 32 vCPUs (Intel Xeon).", "PBEsol phonons and phonon-limited resistivity, in the DFT code (4 atoms): 116 s on 32 vCPUs (AMD EPYC).", "RPBE phonons and phonon-limited resistivity, in the DFT code (4 atoms): 41 s on one H100.", "r²SCAN with spin–orbit coupling phonons and phonon-limited resistivity, in the DFT code, 2 runs (4 atoms): 740 to 2,613 s each on 32 vCPUs (AMD EPYC, Intel Xeon).", "PBEsol phonons and phonon-limited resistivity, in the DFT code (4 atoms): 41 s on one H100.", "RPBE phonons and phonon-limited resistivity, in the DFT code (4 atoms): 145 s on 32 vCPUs (AMD EPYC).", "r²SCAN phonons and phonon-limited resistivity, in the DFT code (4 atoms): 100 s on one H100."]}